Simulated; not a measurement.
{"formula": "TaRu3", "space_group": "P6_3/mmc", "property": "Mössbauer parameters", "of": {"nucleus": "99Ru"}, "method": {"name": "r²SCAN", "program": "dft", "known_error": "In our tests its isomer shifts missed 11 measured ones by 0.06 mm/s on average, of a range of 1.9."}, "notes": ["The parameters are for atoms at rest. Velocities are for the γ ray of 89.4 keV. The coupling is eQVzz, for the excited level's tabulated quadrupole moment Q of +231 mb (Stone, IAEA, INDC(NDS)-0833, 2021).", "The isomer shift is against Ru metal, from the density at the nucleus by a straight line that is fitted to the measured shifts of 11 sites. Four of those are complex ions, which we calculated in salts of our own choice. We haven't compared this nucleus's calculated couplings with measured ones.", "Spin–orbit coupling is left out, which can move the gradients at and beside Ta. In our tests it moved some heavy elements' by next to nothing, and Bi's in Bi₂Se₃ by over half."], "caution": "The crystal's structure or ground state is in some doubt; see the notes after the results.", "structure": {"cell": {"a": 5.554, "c": 4.35}, "sites": [["Ta", "2c", "1/3", "2/3", 0.25], ["Ru", "6h", 0.8336, 0.6672, 0.25]], "relaxed_in": "r²SCAN", "starting_structure": "a calculated one from the Materials Project"}, "values": {"sites": {"Ru": {"isomer_shift_mm_per_s": 0.0, "quadrupole_coupling_mm_per_s": 0.18, "Vzz_1e21_V_per_m2": 2.32, "asymmetry": 0.46, "Vzz_axis": "along c"}}}, "ground_state": {"method": "r²SCAN", "program": "dft", "energy_above_hull_meV_per_atom": 76, "magnetic_order": "none"}, "notes_on_the_results": {"notes": ["By Löwdin's projections, Ru's d orbitals hold 7.29 electrons, and dxy + dx²−y² − (dxz + dyz)/2 − dz² is +0.01, with z along the axis of Vzz. These counts move charge from anions to cations, so they compare only between sites with like neighbours, and to about 0.03 electron. A positive imbalance makes Vzz more positive, but uneven p orbitals, which aren't counted, often outweigh it.", "The remaining notes are on the crystal's structure and ground state.", "Another structure of this formula, one from the Materials Project in space group Pm-3m, lies 11 meV per atom below the crystal."]}, "run_times": {"this_property": ["r²SCAN single point with electric field gradients (8 atoms, 4,275 k-points): 12 s on 16 vCPUs (AMD EPYC).", "r²SCAN single point with electric field gradients (8 atoms, 2,160 k-points): 14 s on 4 vCPUs (AMD EPYC).", "r²SCAN single point (8 atoms, 972 k-points): 10 s on 4 vCPUs (AMD EPYC).", "Together these used 4.8 vCPU-minutes."]}}